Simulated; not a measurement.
{"material": "amorphous Ta₅₆Si₄₄ oxide", "family": "amorphous high-κ oxides", "design": {"base": "Ta", "second": "Si", "second_percent": 44, "third": null, "third_percent": 0, "fourth": null, "fourth_percent": 0, "nitrogen": 0}, "nominal_atomic_percent": {"O": 69.51, "Si": 13.41, "Ta": 17.07}, "method": "One cell of this glass, which learned potentials quenched from the melt and DFT then relaxed. One cell's values scatter about the glass's. Springs kept the hot anions from pairing. So fast a quench leaves more disorder than a real glass has, and the composition may really crystallise or unmix. VASP then calculated the cells in r²SCAN+rVV10 at one k-point, without spin. A cell counts as relaxed if no force is over 0.15 eV/Å. A learned potential proposes how the ions follow a strain or a field, and directions in which it slides are pinned. That can leave one cell's modulus a fifth too high. The moduli are Voigt's averages, an upper bound. Neighbours are counted within 1.32 times the cation's usual distance to its three nearest anions, and their means are over the cations. The mean bond length averages each kind of bond's median. The formation energy is from the elements' crystals and molecules, whose runs had their own cutoff and k-meshes, with no correction. The electrons' responses are plain r²SCAN's. The spectrum is of independent electrons on a finer mesh, with the empty bands raised by HSE06's shift. Tauc's line is fitted where α is 30,000 to 200,000 per cm, and no gap is given where it ends well below the cells' lowest transitions. The index is at 633 nm, from ε∞ in a finite field, with that spectrum's dispersion.", "check_against_measurements": {"summary": "Against measurements on dense films and bulk glasses of oxides and oxynitrides, this method's mean error, and its root-mean-square error in a change, were: density 1% low and 5% (45 cases); Young's modulus 18% low and 21% (29 cases); index 1% high and 3% (34 cases); dielectric constant κ 3% low and 37% (76 cases); Tauc gap 13% low and 23% (31 cases, and 1 with no value). Over amorphous materials of all sorts, they were 1% high and 2% for 50 bond lengths, and 1% high and 13% for 53 coordination numbers. No formation energy or thermal conductivity was compared.", "properties": {"density": {"bar": "met", "least_change_taken_as_resolved": "12%"}, "Young's modulus": {"bar": "missed, with an error in a change of 21% (23% among films), against a bar of 11% and 64% for predicting no change", "least_change_taken_as_resolved": "26%"}, "refractive index": {"bar": "missed, with an error in a change of 4.1% among films, against a bar of 3.5% and 19% for predicting no change", "least_change_taken_as_resolved": "7%"}, "dielectric constant κ": {"bar": "missed, with an error in a change of 37% (45% among films), against a bar of 15% and 90% for predicting no change", "least_change_taken_as_resolved": "57%"}, "Tauc gap": {"bar": "missed, with an error in a change of 23%, against a bar of 9% and 39% for predicting no change", "least_change_taken_as_resolved": "26%"}, "mean bond length": {"bar": "missed, with an error in a change of 2.7% among films, against a bar of 2% and 22% for predicting no change", "least_change_taken_as_resolved": "4%"}, "mean coordination number": {"bar": "missed, with an error in a change of 13% (15% among films), against a bar of 10% and 69% for predicting no change", "least_change_taken_as_resolved": "17%"}}}, "atoms_in_the_cell": {"O": 68, "Si": 14, "Ta": 16}, "density_g_per_cm3": 4.793, "youngs_modulus_gpa": 67.155, "mean_coordination": 4.667, "mean_bond_length_angstrom": 1.807, "formation_energy_ev_per_atom": -2.975, "static_dielectric_constant": 7.959, "refractive_index": 1.74, "tauc_gap_ev": 5.143, "bulk_modulus_gpa": 37.785, "shear_modulus_gpa": 27.894, "electronic_dielectric_constant": 2.938, "hse06_gap_between_levels_at_gamma_ev": 5.085, "failures": [], "structure_from_the_learned_potential": {"cubic_cell_side_angstrom": 11.486, "positions_angstrom": {"O": [[6.486, 0.18, 7.265], [2.588, 3.062, 7.485], [0.291, 3.803, 0.109], [3.501, 7.839, 7.059], [1.547, 2.741, 5.09], [10.069, 8.225, 2.292], [8.223, 0.039, 1.151], [1.16, 6.859, 6.816], [7.737, 2.226, 6.039], [3.925, 0.073, 10.874], [3.065, 8.428, 9.987], [0.914, 1.268, 0.909], [4.554, 6.282, 10.783], [2.663, 11.002, 4.519], [10.273, 2.096, 2.53], [3.739, 3.885, 10.069], [0.578, 7.781, 11.038], [3.428, 1.615, 2.735], [6.911, 4.583, 0.886], [7.488, 9.518, 2.358], [1.173, 10.21, 10.678], [3.804, 3.926, 3.826], [5.84, 4.045, 7.356], [9.118, 3.227, 0.185], [5.506, 11.402, 1.451], [4.589, 2.254, 5.832], [5.65, 0.152, 3.87], [6.285, 6.979, 1.266], [9.77, 9.119, 11.462], [5.544, 8.974, 5.909], [4.839, 1.609, 8.542], [4.377, 9.348, 2.949], [9.766, 2.963, 9.054], [3.461, 10.429, 6.904], [10.127, 1.088, 10.951], [5.276, 9.375, 8.477], [1.35, 0.571, 6.562], [0.274, 5.968, 1.529], [9.194, 6.35, 0.14], [7.498, 2.479, 8.497], [10.588, 10.938, 2.407], [6.861, 2.327, 2.294], [6.226, 7.581, 3.805], [8.565, 4.669, 7.031], [10.407, 8.224, 6.79], [0.798, 8.731, 8.597], [1.127, 9.449, 6.084], [6.732, 2.255, 11.128], [2.727, 10.834, 1.579], [4.697, 3.307, 1.248], [3.182, 5.314, 6.173], [5.453, 6.78, 8.486], [8.624, 0.467, 3.795], [8.417, 0.311, 9.339], [10.773, 2.45, 6.494], [6.851, 7.792, 10.449], [2.2, 3.956, 1.866], [6.363, 10.743, 10.417], [8.074, 8.3, 5.591], [11.23, 0.774, 4.582], [6.341, 6.381, 6.057], [7.225, 5.189, 9.693], [1.995, 1.404, 9.932], [8.261, 6.993, 7.898], [2.151, 5.597, 11.276], [8.37, 9.51, 7.904], [2.749, 5.895, 8.733], [5.014, 9.137, 0.306]], "Si": [[3.544, 3.193, 2.388], [4.44, 9.148, 7.064], [1.262, 4.83, 0.878], [8.822, 8.211, 7.037], [0.493, 8.321, 7.069], [6.291, 3.109, 0.948], [6.543, 7.804, 5.356], [3.303, 5.441, 10.188], [2.684, 6.456, 7.213], [5.176, 10.759, 11.48], [1.475, 8.725, 10.057], [10.189, 0.719, 3.377], [2.12, 10.723, 6.028], [0.469, 1.666, 5.722]], "Ta": [[7.34, 6.085, 11.317], [3.274, 2.399, 9.036], [5.041, 7.953, 9.947], [9.251, 9.932, 1.525], [10.735, 2.334, 0.697], [3.206, 3.514, 5.585], [2.052, 0.136, 11.47], [6.845, 5.653, 7.765], [8.511, 2.073, 10.227], [6.112, 2.141, 7.047], [7.137, 10.676, 8.663], [9.072, 2.967, 7.276], [5.901, 8.504, 2.21], [7.068, 0.533, 2.668], [10.657, 7.353, 0.755], [3.855, 11.226, 3.084]]}}, "structure_relaxed_by_dft": {"cubic_cell_side_angstrom": 11.488, "positions_angstrom": {"O": [[6.513, 0.151, 7.259], [2.616, 3.039, 7.502], [0.29, 3.835, 0.084], [3.517, 7.833, 7.101], [1.548, 2.72, 5.105], [10.048, 8.29, 2.241], [8.196, 0.102, 1.116], [1.173, 6.851, 6.849], [7.747, 2.201, 6.059], [3.904, 0.164, 10.867], [3.048, 8.394, 10.024], [0.954, 1.326, 0.917], [4.596, 6.236, 10.744], [2.672, 11.002, 4.508], [10.306, 2.126, 2.551], [3.678, 3.82, 10.112], [0.526, 7.721, 10.953], [3.416, 1.622, 2.734], [6.915, 4.586, 0.913], [7.464, 9.571, 2.269], [1.151, 10.172, 10.735], [3.795, 3.926, 3.833], [5.864, 4.029, 7.36], [9.12, 3.225, 0.206], [5.477, 11.443, 1.452], [4.599, 2.241, 5.832], [5.642, 0.112, 3.878], [6.189, 6.979, 1.244], [9.762, 9.149, 11.404], [5.56, 8.959, 5.935], [4.839, 1.577, 8.531], [4.361, 9.34, 2.93], [9.753, 2.966, 9.107], [3.471, 10.424, 6.903], [10.135, 1.072, 11.005], [5.262, 9.386, 8.513], [1.358, 0.542, 6.568], [0.252, 5.992, 1.527], [9.145, 6.375, 0.144], [7.49, 2.439, 8.526], [10.604, 10.982, 2.344], [6.831, 2.327, 2.319], [6.305, 7.65, 3.792], [8.573, 4.634, 7.045], [10.434, 8.244, 6.82], [0.863, 8.798, 8.567], [1.156, 9.424, 6.04], [6.716, 2.27, 11.149], [2.738, 10.833, 1.55], [4.675, 3.33, 1.256], [3.204, 5.309, 6.194], [5.496, 6.802, 8.477], [8.641, 0.448, 3.769], [8.481, 0.304, 9.313], [10.781, 2.399, 6.532], [6.852, 7.818, 10.461], [2.169, 3.968, 1.881], [6.361, 10.872, 10.41], [8.104, 8.311, 5.621], [11.236, 0.754, 4.583], [6.375, 6.375, 6.041], [7.213, 5.18, 9.696], [1.909, 1.336, 9.868], [8.312, 6.953, 7.9], [2.189, 5.619, 11.315], [8.368, 9.47, 7.954], [2.772, 5.869, 8.749], [5.02, 9.201, 0.246]], "Si": [[3.518, 3.206, 2.394], [4.453, 9.146, 7.084], [1.252, 4.857, 0.88], [8.852, 8.202, 7.065], [0.523, 8.328, 7.062], [6.271, 3.118, 0.972], [6.577, 7.815, 5.36], [3.311, 5.397, 10.203], [2.7, 6.446, 7.235], [5.164, 10.832, 11.462], [1.457, 8.715, 10.058], [10.209, 0.724, 3.361], [2.136, 10.708, 6.014], [0.473, 1.64, 5.733]], "Ta": [[7.291, 6.086, 11.315], [3.256, 2.33, 9.055], [5.024, 7.955, 9.958], [9.249, 9.985, 1.454], [10.753, 2.358, 0.711], [3.209, 3.505, 5.601], [2.024, 0.144, 11.459], [6.868, 5.651, 7.757], [8.512, 2.05, 10.262], [6.111, 2.123, 7.064], [7.161, 10.681, 8.682], [9.073, 2.932, 7.308], [5.886, 8.519, 2.189], [7.06, 0.523, 2.671], [10.631, 7.362, 0.727], [3.855, 11.237, 3.062]]}}, "run_times": ["melt and quench on the learned potential PET-MAD-S 1.6 (with VASP's single points, to correct its pressure), 6 runs (98 to 102 atoms): 6,435 to 11,784 s each on 4 vCPUs (AMD EPYC).", "r²SCAN+rVV10 relaxation in VASP, 6 runs (98 to 102 atoms): 478 to 1,352 s each on 16 vCPUs (AMD EPYC).", "r²SCAN response to a field in VASP, 4 runs (98 to 102 atoms): 1,201 to 3,698 s each on 16 vCPUs (AMD EPYC, Intel Xeon).", "r²SCAN+rVV10 force constants in VASP, 4 runs (98 to 102 atoms): 814 to 1,143 s each on 16 vCPUs (AMD EPYC).", "r²SCAN+rVV10 elastic constants in VASP, 6 runs (98 to 102 atoms): 890 to 1,571 s each on 16 vCPUs (AMD EPYC, Intel Xeon).", "HSE06 levels in VASP, 4 runs (98 to 102 atoms): 170 to 299 s each on 16 vCPUs (AMD EPYC, Intel Xeon).", "r²SCAN optical spectrum in VASP, 4 runs (98 to 102 atoms): 394 to 1,094 s each on 16 vCPUs (AMD EPYC).", "r²SCAN response to a field in VASP (again, by damped steps, as the Born charges had missed their sum rule), 3 runs (98 to 102 atoms): 2,968 to 4,020 s each on 16 vCPUs (AMD EPYC, Intel Xeon)."]}